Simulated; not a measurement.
{"formula": "TbNi2Si2", "space_group": "I4/mmm", "property": "plasma frequency and Fermi velocity", "method": {"name": "r²SCAN", "program": "Our DFT code and BoltzTraP2 26.3.1", "known_error": "In our tests on 28 metals, its plasma frequencies missed the measured ones by 13% in the median and were mostly too high, most of all in the magnets Fe and FeSn, at 1.7 and 2.6 times the measured."}, "notes": ["BoltzTraP2 interpolated the bands from 264 irreducible k-points. The sums over the Fermi surface are at 300 K, without spin–orbit coupling. The plasma frequency is Drude's, unscreened. All electrons are taken to have one mean free path λ, which isn't calculated. Correlations that make electrons heavier are left out.", "The remaining notes are on the crystal's structure and ground state.", "Tb is calculated as trivalent, with its 4f electrons held in the core, so their moment and levels are left out. Its PAW file is pslibrary's, regenerated with an added f projector that was set by agreement with VASP."], "structure": {"cell": {"a": 3.953, "c": 9.487}, "sites": [["Tb", "2a", 0, 0, 0], ["Ni", "4d", 0, 0.5, 0.25], ["Si", "4e", 0, 0, 0.3718]], "relaxed_in": "r²SCAN", "starting_structure": "a measured one from the Crystallography Open Database"}, "values": {"plasma_frequency_eV": 5.05, "rms_fermi_velocity_1e5_m_per_s": 4.77, "resistivity_times_mean_free_path_1e-16_ohm_m2": 10.3, "lowest_plasma_frequency_eV": 4.57, "highest_plasma_frequency_eV": 5.88, "resistivity_times_mean_free_path_along_best_axis_1e-16_ohm_m2": 8.3, "resistivity_times_mean_free_path_along_worst_axis_1e-16_ohm_m2": 11.7}, "ground_state": {"method": "r²SCAN", "program": "our DFT code", "energy_above_hull_meV_per_atom": 0, "magnetic_order_without_4f_moments": "none"}, "notes_on_the_results": {"notes": ["The plasma frequency is 4.57 eV in the ab plane and 5.88 along c, with a root mean square of 5.05.", "The resistivity times λ is 11.7 × 10⁻¹⁶ Ω m² in the ab plane and 8.30 along c, with a harmonic mean of 10.3."]}, "run_times": {"this_property": ["Our DFT code, r²SCAN single point with band energies, 3 runs (5 atoms, 600 k-points): from 9 s (bands at 100 k-points) to 14 s (bands at 320 k-points) on 4 vCPUs (Intel Xeon), summing to 35 s.", "BoltzTraP2, band interpolation and Boltzmann transport, 2 runs (5 atoms, 4 bands): 9 s (100 irreducible k-points) and 9 s (264 irreducible k-points) on 4 vCPUs (AMD EPYC).", "Together these used 3.5 vCPU-minutes."]}}